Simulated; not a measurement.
{"formula": "Ru2AlSb", "space_group": "Fm-3m", "property": "relaxed structure and formation energy", "method": {"name": "r²SCAN", "program": "dft", "known_error": "On compounds other than oxides and halides in our tests, it missed measured formation enthalpies by 0.06 eV per atom and volumes by 1.6% on average. Its competing phases and elements may have used any of our builds. Put on one zero, their energies agreed within 0.13 meV per atom in nine of ten, but about one magnetic run in fifty ended in another state."}, "notes": ["A learned potential took the relaxation's first steps, and DFT finished it. No distortion of lower symmetry was looked for, except any that an order of spins or orbitals brings, so the crystal may be unstable against one.", "The values with spin–orbit coupling rest on a further run, with no atom moved. All the others leave it out.", "The hull is built from a list of measured and predicted phases of these elements, in the same method. Most of those were relaxed by a learned potential and then loosely by DFT, which in a few left the potential's cell as it was.", "In our tests the cohesive energies of 22 transition metals missed by 0.4 eV per atom on average, and a compound carries its elements' errors in proportion.", "The states at the Fermi level are averaged over about 0.1 eV.", "The formation energy is relative to hcp Ru, fcc Al and rhombohedral Sb.", "Our list of phases has no other structure of this formula, so none was compared."], "structure": {"cell": {"a": 6.196}, "sites": [["Ru", "8c", 0.25, 0.25, 0.25], ["Al", "4a", 0, 0, 0], ["Sb", "4b", 0.5, 0.5, 0.5]], "relaxed_in": "r²SCAN", "before_relaxation": {"source": "a calculated one from the Alexandria database", "space_group": "Fm-3m", "cell": {"a": 6.246}, "sites": [["Ru", "8c", 0.25, 0.25, 0.25], ["Al", "4a", 0, 0, 0], ["Sb", "4b", 0.5, 0.5, 0.5]]}}, "values": {"formation_energy_eV_per_atom": -0.363, "energy_above_hull_meV_per_atom": 100, "cohesive_energy_eV_per_atom": 5.05, "band_gap_eV": 0.0, "states_at_fermi_level_per_eV_per_atom": 0.09, "unenhanced_sommerfeld_coefficient_mJ_per_K2_per_mol_of_atoms": 0.22, "density_g_per_cm3": 9.8, "volume_Å3_per_atom": 14.87, "magnetic_order": "none", "formation_energy_with_spin_orbit_eV_per_atom": -0.357, "band_gap_with_spin_orbit_eV": 0.0, "states_at_fermi_level_with_spin_orbit_per_eV_per_atom": 0.09, "dimensions_of_bonding": 3, "is_polar": false, "nearest_neighbours_Å": {"Ru–Al": 2.68, "Ru–Sb": 2.68}, "neighbours": {"Ru": "4 Al at 2.68 Å, 4 Sb at 2.68 Å and 6 Ru at 3.10 Å", "Al": "8 Ru at 2.68 Å and 6 Sb at 3.10 Å", "Sb": "8 Ru at 2.68 Å and 6 Al at 3.10 Å"}, "lowest_mixture_of_other_formulas": [{"formula": "RuAl", "space_group": "Pm-3m", "share_of_atoms": 0.5, "formation_energy_eV_per_atom": -0.712, "structure_is_from": "the Materials Project"}, {"formula": "RuSb2", "space_group": "Pnnm", "share_of_atoms": 0.375, "formation_energy_eV_per_atom": -0.286, "structure_is_from": "the Materials Project"}, {"formula": "Ru", "share_of_atoms": 0.125}], "energy_above_that_mixture_meV_per_atom": 100}, "notes_on_the_results": {"notes": ["No lower state came from starting with parallel spins.", "Its electrons could fill whole bands, but these overlap the next by at least 0.80 eV."]}, "run_times": {"relaxation_and_ground_state": ["The learned potential PET-MAD, first guess at the structure, which DFT may not use (4 atoms): 13 s on 4 vCPUs (Intel Xeon).", "r²SCAN single point, 4 runs (4 atoms): from 3 s (8×8×8 k-mesh, light settings) to 5 s (8×8×8 k-mesh, spin-polarised, light settings) on 4 vCPUs (AMD EPYC), summing to 15 s.", "r²SCAN relaxation, 2 runs (4 atoms): 7 s (9×9×9 k-mesh, 6 steps) and 8 s (15×15×15 k-mesh, 4 steps) on 4 vCPUs (AMD EPYC).", "r²SCAN single point with band energies, 4 runs (4 atoms, 9×9×9 k-mesh): from 3 s (bands at 9 k-points) to 6 s (bands at 378 k-points) on 4 vCPUs (AMD EPYC), summing to 18 s.", "r²SCAN single point with density of states (4 atoms, 13×13×13 k-mesh): 7 s on 4 vCPUs (AMD EPYC).", "r²SCAN+SOC single point with density of states (4 atoms, 13×13×13 k-mesh): 6 s on 16 vCPUs (AMD EPYC).", "Together these used 6.1 vCPU-minutes."]}}